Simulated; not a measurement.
{"formula": "Ti3Sn5S12", "space_group": "Pm", "property": "band gap", "method": {"name": "HSE06, without phonons or spin–orbit coupling, but for the values that name the coupling", "program": "dft"}, "notes": ["HSE06's band edges were sought on its k-mesh, at points where the ground state's bands lie at or near their edges, and where its own levels pointed to a narrower gap. So a place that symmetry doesn't fix is usually taken from those bands, and is only rough.", "The change that spin–orbit coupling makes to the gap is from HSE06 made self-consistent with it.", "Coordinates of k are in the reciprocal axes of the conventional cell."], "structure": {"cell": {"a": 9.017, "b": 3.608, "c": 13.567, "beta": 90.47}, "sites": [["Ti", "1a", 0, 0, 0], ["Ti", "1a", 0.4836, 0, 0.6046], ["Ti", "1b", 0.1678, 0.5, 0.5123], ["Sn", "1a", 0.3626, 0, 0.2363], ["Sn", "1a", 0.8692, 0, 0.395], ["Sn", "1b", 0.2933, 0.5, 0.8833], ["Sn", "1b", 0.6754, 0.5, 0.1097], ["Sn", "1b", 0.7803, 0.5, 0.732], ["S", "1a", 0.0085, 0, 0.5702], ["S", "1a", 0.096, 0, 0.8392], ["S", "1a", 0.3367, 0, 0.4549], ["S", "1a", 0.4968, 0, 0.0524], ["S", "1a", 0.5858, 0, 0.7711], ["S", "1a", 0.8602, 0, 0.1613], ["S", "1b", 0.0624, 0.5, 0.3498], ["S", "1b", 0.1551, 0.5, 0.0605], ["S", "1b", 0.3165, 0.5, 0.6627], ["S", "1b", 0.5595, 0.5, 0.2803], ["S", "1b", 0.6454, 0.5, 0.551], ["S", "1b", 0.8229, 0.5, 0.948]], "relaxed_in": "r²SCAN+rVV10", "starting_structure": "a calculated one from the Materials Project"}, "values": {"band_gap_eV": 0.93, "gap_type": "indirect, but nearly direct", "valence_top_at": "near k = (0.22, 0, −0.04)", "conduction_bottom_at": "zone-boundary point k = (0.5, 0, 0)", "least_direct_gap_eV": 0.96, "least_direct_gap_at": "near k = (0.22, 0, −0.04)", "band_gap_with_spin_orbit_eV": 0.93, "least_direct_gap_with_spin_orbit_eV": 0.96}, "ground_state": {"method": "r²SCAN+rVV10", "program": "dft", "energy_above_hull_meV_per_atom": 7, "band_gap_eV": 0.47, "band_gap_with_spin_orbit_eV": 0.47, "magnetic_order": "none"}, "notes_on_the_results": {"notes": ["At their nearest, the two edges' k-points lie 0.20 Å⁻¹ apart."], "on_the_method": {"known_error": "In our tests on 27 semiconductors to which it gave under 1 eV, HSE06 missed the measured gap by 0.2 eV on average."}}, "run_times": {"this_property": ["HSE06 single point with band energies (20 atoms, 36 k-points, bands at 9 k-points): 72 s on 32 vCPUs (Intel Xeon).", "HSE06 single point with band energies (20 atoms, 10 k-points, bands at 2 k-points): 35 s on 16 vCPUs (Intel Xeon).", "HSE06 single point (20 atoms, 36 k-points): 17 min on 32 vCPUs (Intel Xeon).", "HSE06+SOC single point with band energies (20 atoms, 10 k-points, bands at 2 k-points): 2.4 min on 32 vCPUs (Intel Xeon).", "Together these used 11 vCPU-hours."]}}